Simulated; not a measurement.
{"formula": "RhAuIn4", "space_group": "P4/mmm", "property": "surface energy and work function", "of": {"face": "(0 0 1)", "terminations": ["2 In, with Rh at 1.55 Å beneath it as cut", "Au, with 2 In at 1.73 Å beneath it as cut"]}, "method": {"name": "r²SCAN on a slab", "program": "dft", "known_error": "In our r²SCAN tests, work functions were 0.2 eV too low on average and up to 0.7 (37 faces of 16 crystals), and five elements' mean surface energies within 21% of measurement; compounds' are untested."}, "notes": ["The surface stress is rough: in our test on one face of a metal, it went from 0.8 to 1.9 N/m with the mesh and the thickness.", "The cut breaks 19.6 Au–In (2.84 Å) and 9.8 In–In (3.46 Å) bonds per nm², for the two new faces together.", "The slab's two sides differ, so its energy and stress are their means, and any pair of numbers is in the order of the terminations.", "The slab is bare and stoichiometric. A learned potential (PET-OMat) chose its cut and starting positions, from which r²SCAN relaxed it, with its middle held. A reconstruction may have been missed, and no other thickness was tried.", "The values leave out spin–orbit coupling."], "values": {"mean_surface_energy_J_per_m2": 0.9, "work_function_eV": [3.73, 4.33], "mean_tensile_surface_stress_averaged_over_directions_N_per_m": 0.2, "outer_atoms_move_out_from_slab_middle_A": [{"In": -0.12}, {"Au": -0.17}]}, "structure": {"cell": {"a": 4.512, "c": 6.561}, "sites": [["Rh", "1a", 0, 0, 0], ["Au", "1d", 0.5, 0.5, 0.5], ["In", "4i", 0, 0.5, 0.2365]], "relaxed_in": "r²SCAN", "starting_structure": "a calculated one from the Alexandria database", "slab": {"atoms": 24, "thickness_A": 13.1, "surface_cell": {"a": 6.38, "b": 6.38, "gamma": 90.0}}}, "ground_state": {"method": "r²SCAN", "program": "dft", "energy_above_hull_meV_per_atom": 2, "magnetic_order": "none"}, "notes_on_the_results": {"notes": ["Relaxing doubles the face's cell.", "Another cut of this face gives 0.92 J/m²."]}, "run_times": {"this_property": ["The learned potential PET-OMat, first guess at the structure, which DFT may not use (6 atoms): 9 s on 4 vCPUs (AMD EPYC).", "The learned potential PET-OMat, screening and relaxations of candidate slabs, 3 runs (at most 112 atoms): from 35 s (1 face) to 3.7 min (13 faces) on 16 vCPUs, summing to 5.1 min.", "r²SCAN relaxation in a fixed cell, 5 runs (cell with vacuum): from 25 s (24 atoms, 36 k-points, 5 steps) to 69 s (24 atoms, 36 k-points, 4 steps) on 16 vCPUs (Intel Xeon), summing to 3.6 min.", "r²SCAN single point, 7 runs: from 21 s (12 atoms, 810 k-points) to 49 s (36 atoms, 60 k-points, cell with vacuum) on 16 vCPUs, summing to 4.3 min.", "r²SCAN single point, 2 runs (6 atoms): 94 s (1,620 k-points) and 2.3 min (1,512 k-points) on 4 vCPUs (Intel Xeon).", "Together these used 3.7 vCPU-hours.", "These runs were for 5 cuts of its faces together."]}}